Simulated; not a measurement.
{"film": "amorphous GeO₂", "guest": "La", "method": "Plane-wave PAW DFT in our DFT code, at Γ, in fixed periodic cells with one added atom of the guest. Many starts were proposed by a learned potential, and r²SCAN found every structure here, with a cutoff of 330 eV, coarse grids and a held total spin. Energies are single points at those structures, with a free spin and the program's search for lower electronic states, in r²SCAN, r²SCAN+rVV10 and PBEsol at 570 eV, and in HSE06 and DD-PBE0 at 510 eV. (The cutoffs are smooth, and the program's warnings quote their upper ends, 10% higher.) Another method may prefer another site, spin or path than r²SCAN's. DD-PBE0 is PBE0 with 1/ε∞ of exact exchange, here 0.4. A full shell with a wide gap was tested for a magnetic state only in r²SCAN. There is no spin–orbit coupling, and no thermal or zero-point term. A cell's highest filled and lowest empty Kohn–Sham levels are given where they lie at the guest, shifted for its images, which can put them outside the gap.", "cells": "The film is modelled by 6 periodic cells, with no surface, which were chosen from 11 for a low energy and a wide gap. First the learned potential PET-MAD-S 1.6 quenched them from the melt at a median rate of about 60 K/ps, with springs to keep hot anions from pairing. r²SCAN, in an earlier build of our DFT code, then aged each by keeping whichever of over 100 local disturbances lowered it, and r²SCAN+rVV10 relaxed it to zero stress. This record uses 2 of them.", "check_against_measurements": "We found no measured energy of solution or charge level to check these against. Ten ions' bonds in silica, two silicate glasses and As₂Se₃ were a mean of 3.7% from those in X-ray absorption, and mostly too long, which missed our mark of 3%. The measured ions have compensating charges nearby, which these lack, and six are in a glass of another composition.", "known_errors": "Cells scatter by a median 0.14 eV, and in 10 trials another seed's first search moved the stablest energy by a mean of 0.15 eV (each about 6% of a typical one), and at worst by 0.65 eV. In cells four times as large, 9 energies at charge +1 moved by a mean of 0.02 eV (about 1%), 16 at +2 by 0.10 eV (2%), and 10 at higher charges by 0.25 eV (5%), and at worst by 0.53 eV. About a tenth of charged sites have a potential that is centred away from the guest, and can be further off. VASP's r²SCAN, at the same structures, differed from 21 energies of solution by a mean of 0.04 eV (1.5%). A search twice as hard found a site over 0.1 eV lower for 16 of 81 charges, and ended that much higher for 3. Real films have rarer and deeper sites, and other defects, than a few small cells do, and their density may differ.", "film_alone": {"atoms_in_a_cell": {"Ge": 36, "O": 72}, "density_g_per_cm3": 3.45, "r²SCAN_permittivity_at_Γ_as_a_median_of_three_cells": {"static": 5.12, "optical": 2.5}, "gap_at_Γ_eV": {"r²SCAN": 4.08, "r²SCAN+rVV10": 4.04, "PBEsol": 3.39, "HSE06": 5.33, "DD-PBE0": 7.73}}, "definitions": "An energy of solution is that of moving one atom from its own crystal (fcc La, relaxed in each semilocal method on a dense mesh), or from the vacuum, to the lowest site found in a cell. Any electrons go to or from the middle of that method's gap. A real contact sets another Fermi level, and each eV higher adds the charge × 1 eV, so a negative energy needn't mean that the metal dissolves. A charge is the whole cell's, and needn't be the guest's oxidation state. Its images are corrected by Kumagai and Oba's scheme. Charges from 0 to +3 were tried. A learned potential relaxed over 100 starts in a cell, in its voids and its bonds, and at each charge r²SCAN relaxed the lowest few and some others. The guest replaces no atom, so a slow reaction with the film could end lower. A charge has values only if r²SCAN leaves no loose electron, hole or spin in the film in at least half of the cells, though the film's own bonds may take up or give a pair of electrons. A level under 0 or over the gap lies in a band. Two of the film's atoms count as bonded up to 0.33 Å over their covalent radii's sum, unless both are Si, Ge, B or P and they share two or more N, O or C neighbours. A bond is listed as broken or made only if their distance also changes by over 0.5 Å, and a metal's contacts with metals, Si or Ge aren't listed.", "stablest_charge_at_mid-gap": {"r²SCAN": "+1", "r²SCAN+rVV10": "+1", "PBEsol": "+1", "HSE06": "+1", "DD-PBE0": "+3"}, "its_mean_energy_of_solution_eV": {"from_its_crystal": {"r²SCAN": -6.69, "r²SCAN+rVV10": -6.8, "PBEsol": -6.25}, "from_the_free_atom": {"r²SCAN": -10.62, "r²SCAN+rVV10": -11.01, "PBEsol": -11.0, "HSE06": -10.54, "DD-PBE0": -10.61}}, "references'_moments_μB": {"the_free_atom": {"r²SCAN": 3.0, "r²SCAN+rVV10": 3.0, "PBEsol": 1.0, "HSE06": 1.0, "DD-PBE0": 3.0}}, "mean_charge_levels_over_the_valence_edge_eV": {"r²SCAN": {"+3/+1": 1.49, "+1/0": 3.73}, "r²SCAN+rVV10": {"+3/+1": 1.53, "+1/0": 3.71}, "PBEsol": {"+3/+1": 1.23, "+1/0": 3.34}, "HSE06": {"+3/+1": 2.36, "+1/0": 4.78}, "DD-PBE0": {"+3/+1": 3.89, "+1/0": 6.34}}, "methods_agree_on": {"the_stablest_charge": false, "the_sign_from_its_crystal": true, "the_sign_from_the_free_atom": true}, "by_charge": {"0": {"mean_from_its_crystal_eV": {"r²SCAN": -5.0, "r²SCAN+rVV10": -5.11, "PBEsol": -4.61}, "mean_from_the_free_atom_eV": {"r²SCAN": -8.93, "r²SCAN+rVV10": -9.32, "PBEsol": -9.36, "HSE06": -8.42, "DD-PBE0": -8.08}, "r²SCAN_lowest_sites": {"cell 1": {"from_its_crystal_eV": -5.01, "film's_bonds_changed": {"broken": {"Ge–O": 2}}, "neighbours_Å": "O 2.18, O 2.41, O 2.47, O 2.60, O 2.74, O 2.82, O 3.01", "guest's_Bader_charge_e": 2.27, "cell's_moment_μB": 1.0, "guest's_Hirshfeld_moment_μB": 0.01, "atoms_within_3.6_Å_of_the_guest_xyz": "O 0.43 -2.12 0.26; O 0.28 1.65 1.74; O -1.94 -0.23 -1.51; O 0.66 -0.12 -2.51; O -2.56 0.14 0.96; O -0.39 -0.72 2.70; O 0.92 2.75 -0.82; Ge -0.38 1.00 3.19; Ge -3.42 -0.13 -0.59"}, "cell 2": {"from_its_crystal_eV": -4.98, "film's_bonds_changed": {"broken": {"Ge–O": 1}}, "neighbours_Å": "O 2.18, O 2.46, O 2.52, O 2.61, O 2.63, O 2.74", "guest's_Bader_charge_e": 2.28, "cell's_moment_μB": 1.0, "guest's_Hirshfeld_moment_μB": 0.02, "highest_filled_level": {"over_the_film's_valence_edge_eV": 2.46, "share_on_the_guest": 0.01}, "atoms_within_3.6_Å_of_the_guest_xyz": "O 0.26 2.03 0.76; O 0.69 -1.16 2.05; O -1.66 -0.17 1.89; O -0.80 -1.41 -2.05; O 1.76 -0.51 -1.89; O 2.63 -0.54 0.57; Ge 2.39 -1.49 2.06; Ge 3.29 -0.76 -1.05; O -2.67 2.15 0.87; O 0.26 2.33 -2.70"}}}, "+1": {"mean_from_its_crystal_eV": {"r²SCAN": -6.69, "r²SCAN+rVV10": -6.8, "PBEsol": -6.25}, "mean_from_the_free_atom_eV": {"r²SCAN": -10.62, "r²SCAN+rVV10": -11.01, "PBEsol": -11.0, "HSE06": -10.54, "DD-PBE0": -10.56}, "r²SCAN_lowest_sites": {"cell 1": {"from_its_crystal_eV": -6.69, "charge_correction_in_that_eV": 0.42, "film's_bonds_changed": {"broken": {"Ge–O": 2}}, "neighbours_Å": "O 2.12, O 2.42, O 2.42, O 2.70, O 2.76, O 3.25", "guest's_Bader_charge_e": 2.27, "cell's_moment_μB": 0, "highest_filled_level": {"over_the_film's_valence_edge_eV": 0.54, "share_on_the_guest": 0.01}, "atoms_within_3.6_Å_of_the_guest_xyz": "O 0.32 -2.07 0.36; O -1.93 -0.19 -1.44; O 0.75 -0.06 -2.30; O -2.49 0.24 1.01; O -0.02 -0.34 2.74; O 1.03 2.94 -0.95; Ge -3.42 -0.06 -0.51; O 0.80 2.18 2.62; Ge -1.24 -0.47 -3.33"}, "cell 2": {"from_its_crystal_eV": -6.69, "charge_correction_in_that_eV": 0.42, "film's_bonds_changed": {"broken": {"Ge–O": 1}}, "neighbours_Å": "O 2.12, O 2.40, O 2.47, O 2.68, O 2.72", "guest's_Bader_charge_e": 2.26, "cell's_moment_μB": 0, "highest_filled_level": {"over_the_film's_valence_edge_eV": 0.8, "share_on_the_guest": 0.01}, "atoms_within_3.6_Å_of_the_guest_xyz": "O 0.31 1.92 0.82; O 0.66 -1.24 1.94; O -1.72 -0.29 1.74; O 2.55 -0.72 0.36; O 1.63 -0.70 -2.05; O -0.64 -1.80 -2.76; O -2.67 2.00 0.63; Ge 2.33 -1.68 1.88; Ge -2.45 1.24 2.19; O 2.47 2.12 -1.39; O 0.20 2.12 -2.86; Ge 3.20 -0.97 -1.25; Ge -0.89 -1.47 3.16"}}}, "+2": {"mean_from_its_crystal_eV": {"r²SCAN": -5.61, "r²SCAN+rVV10": -5.73, "PBEsol": -5.09}, "mean_from_the_free_atom_eV": {"r²SCAN": -9.53, "r²SCAN+rVV10": -9.95, "PBEsol": -9.83, "HSE06": -9.68, "DD-PBE0": -9.97}, "r²SCAN_lowest_sites": {"cell 1": {"from_its_crystal_eV": -5.57, "charge_correction_in_that_eV": 1.43, "film's_bonds_changed": {"broken": {"Ge–O": 1}}, "neighbours_Å": "O 2.10, O 2.54, O 2.55, O 2.62, O 2.72, O 3.13, O 3.26", "guest's_Bader_charge_e": 2.29, "cell's_moment_μB": 1.0, "guest's_Hirshfeld_moment_μB": 0.01, "highest_filled_level": {"over_the_film's_valence_edge_eV": -0.39, "share_on_the_guest": 0.01}, "lowest_empty_level": {"over_the_film's_valence_edge_eV": 1.35, "share_on_the_guest": 0.01}, "atoms_within_3.6_Å_of_the_guest_xyz": "O 0.28 -2.08 0.00; O -1.86 -0.23 -1.71; O -0.15 -0.47 2.50; O -2.51 0.15 0.70; O 0.66 -0.16 -2.64; O 0.71 2.01 2.29; O 0.93 2.87 -1.24; Ge -1.02 -0.63 -3.31; Ge -3.43 -0.14 -0.82; Ge -0.37 1.10 3.35"}, "cell 2": {"from_its_crystal_eV": -5.64, "charge_correction_in_that_eV": 1.42, "film's_bonds_changed": {"broken": {"Ge–O": 1}}, "neighbours_Å": "O 2.09, O 2.58, O 2.62, O 2.63, O 2.66, O 3.20", "guest's_Bader_charge_e": 2.29, "cell's_moment_μB": 1.0, "guest's_Hirshfeld_moment_μB": 0.01, "highest_filled_level": {"over_the_film's_valence_edge_eV": -0.55, "share_on_the_guest": 0.01}, "lowest_empty_level": {"over_the_film's_valence_edge_eV": 1.24, "share_on_the_guest": 0.01}, "atoms_within_3.6_Å_of_the_guest_xyz": "O 0.34 1.83 0.96; O 0.54 -1.45 2.06; O 2.43 -0.82 0.56; O 1.69 -0.71 -1.89; O -1.76 -0.33 1.96; O -0.58 -1.83 -2.56; O 0.24 2.04 -2.66; O -2.63 1.93 0.80; O 2.52 2.04 -1.25; Ge 3.22 -1.02 -1.03; Ge 2.28 -1.78 2.06; Ge -0.85 -1.27 3.23"}}}, "+3": {"mean_from_its_crystal_eV": {"r²SCAN": -5.59, "r²SCAN+rVV10": -5.82, "PBEsol": -5.32}, "mean_from_the_free_atom_eV": {"r²SCAN": -9.52, "r²SCAN+rVV10": -10.03, "PBEsol": -10.06, "HSE06": -9.92, "DD-PBE0": -10.61}, "r²SCAN_lowest_sites": {"cell 1": {"from_its_crystal_eV": -5.62, "charge_correction_in_that_eV": 2.66, "film's_bonds_changed": "none", "neighbours_Å": "O 2.43, O 2.55, O 2.58, O 2.60, O 2.60, O 2.66, O 2.76, O 2.78, O 2.94, O 3.00", "guest's_Bader_charge_e": 2.3, "cell's_moment_μB": 0, "atoms_within_3.6_Å_of_the_guest_xyz": "O -1.97 -0.01 1.42; O 0.56 -2.36 0.77; O 1.85 0.37 -1.75; O 2.30 0.22 1.19; O -0.47 -0.43 -2.52; O -1.78 -1.96 -0.31; O 0.23 0.22 2.74; O 0.77 2.36 1.25; O -2.27 1.70 -0.75; O -0.04 2.26 -1.98; Ge 0.61 0.94 -2.90; Ge 1.59 1.31 2.42; Ge -3.07 -1.20 0.65; Ge -0.72 -3.37 -0.02; Ge -1.49 0.27 3.12"}, "cell 2": {"from_its_crystal_eV": -5.55, "charge_correction_in_that_eV": 2.72, "film's_bonds_changed": "none", "neighbours_Å": "O 2.43, O 2.49, O 2.50, O 2.53, O 2.59, O 2.74, O 2.79, O 2.81", "guest's_Bader_charge_e": 2.33, "cell's_moment_μB": 0, "atoms_within_3.6_Å_of_the_guest_xyz": "O -1.44 -1.71 -0.95; O 0.35 2.17 -1.17; O 1.40 -1.07 1.77; O -2.24 0.46 1.09; O 0.35 -0.47 -2.52; O -2.00 1.17 -1.47; O 2.56 0.89 -0.69; O -1.05 -1.50 2.13; Ge -0.84 -1.82 -2.70; O 2.35 1.55 1.92; Ge -3.08 1.45 -0.11; Ge -1.06 2.45 -2.26; Ge 2.08 2.31 -1.61; Ge -2.73 -0.97 2.08; Ge 0.42 -2.19 2.78; Ge 2.84 -0.12 2.19"}}}}, "doubts": ["Some of these results are doubtful; see the notes after them."], "notes_on_the_results": {"doubts": ["At charge 0 in cell 1, in PBEsol, an electron lies in the film, away from the guest.", "At charge 0 in cell 1, in r²SCAN, r²SCAN+rVV10, HSE06 and DD-PBE0, much of the spin lies in the film, away from the guest.", "At charge +2 in cell 1, the program questions the state or energy in r²SCAN, r²SCAN+rVV10 and PBEsol (unconfirmed_state)."]}, "run_times": ["the guest's starting places, by geometry alone, 2 runs: 16 s each on 4 vCPUs (Intel Xeon).", "relaxations with a learned potential, and not DFT, 16 runs (109 atoms): 6 to 29 s each on one shared H100.", "relaxations at each charge, in r²SCAN at the searches' cutoff, in our DFT code, 2 runs (109 atoms): 1,810 to 1,962 s each on 16 vCPUs (AMD EPYC 9755, Intel Xeon 6975P-C).", "single points in r²SCAN, then r²SCAN+rVV10, then PBEsol, with the search for lower states, in our DFT code, 10 runs (108 to 109 atoms): 54 to 721 s each on 8 vCPUs (AMD EPYC, AMD EPYC 9755).", "single points in HSE06, then DD-PBE0, with the search for lower states, in our DFT code, 2 runs (108 atoms): 15 s each on one H200.", "single points in HSE06, then DD-PBE0, with the search for lower states, in our DFT code, 8 runs (109 atoms): 22 to 43 s each on one H100.", "relaxations of the film with the guest taken out, in r²SCAN at the searches' cutoff, in our DFT code, 2 runs (108 atoms): 417 to 602 s each on 4 vCPUs (AMD EPYC 9755).", "the free atom in r²SCAN, in our DFT code (1 atoms): 119 s on 8 vCPUs (AMD EPYC).", "the free atom in r²SCAN+rVV10, in our DFT code (1 atoms): 150 s on 8 vCPUs (AMD EPYC).", "the free atom in PBEsol, in our DFT code (1 atoms): 238 s on 8 vCPUs (AMD EPYC).", "the free atom in HSE06, in our DFT code (1 atoms): 66 s on 8 vCPUs (AMD EPYC).", "the free atom in DD-PBE0, in our DFT code (1 atoms): 512 s on 8 vCPUs (Intel Xeon).", "the guest's own crystal, relaxed in r²SCAN, in our DFT code (1 atoms): 37 s on 8 vCPUs (AMD EPYC).", "the guest's own crystal, relaxed in r²SCAN+rVV10, in our DFT code (1 atoms): 22 s on 8 vCPUs (AMD EPYC).", "the guest's own crystal, relaxed in PBEsol, in our DFT code (1 atoms): 11 s on 8 vCPUs (AMD EPYC)."]}